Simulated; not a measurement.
{"formula": "BaSr2TiO5", "space_group": "Immm", "property": "surface energy and band edges", "of": {"face": "(0 1 2)", "termination": "Sr, with BaTiO5 at 0.30 Å beneath it as cut"}, "method": {"name": "r²SCAN on a slab, with HSE06 for the band edges that are marked so", "program": "dft", "known_error": "In our tests on ten faces, ionisation energies were on average 0.4 eV off in HSE06 and 0.8 in r²SCAN, and up to 1.1 and 1.7 too low (MgO), and seven faces' affinities 0.3 and 0.4 eV off on average, and up to 0.9 and 1.2; the surface energy is untested."}, "notes": ["The band edges are the crystal's own, and leave out the face's states in the gap.", "The cut breaks 12.3 Sr–O (2.50 to 2.60 Å), 9.2 Ba–O (2.91 to 2.99 Å) and 3.1 Ti–O (2.01 Å) bonds per nm², for the two new faces together.", "The slab is bare and stoichiometric. A learned potential (PET-OMat) chose its cut and starting positions, from which r²SCAN relaxed it, with its middle held. A reconstruction may have been missed.", "The remaining notes are on the crystal's structure and ground state.", "In a wide-gap oxide of Ti, V, Nb, Ta, Mo or W, the gap in r²SCAN is typically 0 to 15% below the measured edge of absorption, by our tests."], "structure": {"cell": {"a": 3.878, "b": 5.987, "c": 11.74}, "sites": [["Ba", "2a", 0, 0, 0], ["Sr", "4j", 0.5, 0, 0.2863], ["Ti", "2c", 0.5, 0.5, 0], ["O", "2d", 0.5, 0, 0.5], ["O", "8l", 0, 0.2309, 0.376]], "relaxed_in": "r²SCAN", "starting_structure": "a calculated one from the Alexandria database", "slab": {"atoms": 72, "thickness_A": 16.8, "surface_cell": {"a": 3.88, "b": 16.77, "gamma": 90.0}}}, "values": {"surface_energy_J_per_m2": 0.95, "ionisation_energy_eV": 4.44, "electron_affinity_eV": 1.26, "ionisation_energy_hse06_eV": 5.1, "electron_affinity_hse06_eV": 0.78, "gap_at_face_eV": 2.62, "filled_surface_states_above_valence_top_eV": 0.56, "tensile_surface_stress_averaged_over_directions_N_per_m": 1.2, "outer_atoms_move_out_from_slab_middle_A": {"Sr": -0.04}}, "ground_state": {"method": "r²SCAN", "program": "dft", "energy_above_hull_meV_per_atom": 29, "magnetic_order": "none"}, "run_times": {"this_property": ["The learned potential PET-OMat, first guess at the structure, which DFT may not use (9 atoms): 12 s on 4 vCPUs (AMD EPYC).", "The learned potential PET-OMat, screening and relaxations of candidate slabs, 4 runs (at most 128 atoms): from 62 s (1 face) to 6.0 min (14 faces) on 16 vCPUs, summing to 9.4 min.", "r²SCAN relaxation in a fixed cell, 6 runs (cell with vacuum): from 19 s (27 atoms, 15 k-points, 7 steps) to 60 s (81 atoms, 6 k-points, 8 steps) on 16 vCPUs (Intel Xeon), summing to 4.2 min.", "r²SCAN single point, 5 runs (cell with vacuum): from 14 s (36 atoms, 24 k-points) to 86 s (72 atoms, 12 k-points) on 16 vCPUs (Intel Xeon), summing to 4.1 min.", "r²SCAN single point, 7 runs: from 26 s (9 atoms, 144 k-points) to 84 s (54 atoms, 6 k-points, cell with vacuum) on 4 vCPUs (Intel Xeon), summing to 5.8 min.", "r²SCAN single point with band energies, 3 runs (cell with vacuum): from 58 s (36 atoms, 24 k-points, bands at 33 k-points) to 2.7 min (72 atoms, 12 k-points, bands at 21 k-points) on 16 vCPUs (Intel Xeon), summing to 5.3 min.", "r²SCAN single point with band energies (9 atoms, 48 k-points, bands at 1 k-point): 7 s on 4 vCPUs (Intel Xeon).", "HSE06 single point with band energies (9 atoms, 48 k-points, bands at 3 k-points): 11 s on 16 vCPUs (Intel Xeon).", "HSE06 single point, 3 runs (cell with vacuum): from 38 s (27 atoms, 12 k-points) to 3.2 min (54 atoms, 6 k-points) on 16 vCPUs (Intel Xeon), summing to 6.0 min.", "Together these used 8.2 vCPU-hours.", "These runs were for 3 cuts of its faces together."]}}